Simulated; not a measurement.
{"property": "binding of a point defect to a dislocation", "host": "SiC", "host_structure": "zinc-blende", "dislocation": "Lomer edge dislocation", "burgers_vector": "1/2⟨110⟩, 3.08 Å long", "line": "⟨110⟩", "glide_plane": "{001}", "core": "Si core", "form": "5/7 ring (rings as seen along the line)", "defect": "Si in place of C", "series": ["Substitutes for C, and its vacancy, at the Lomer edge dislocation (Si core) in 3C-SiC, by defect", "Si in place of C at the dislocations of 3C-SiC, by dislocation"], "definition": "The defect's energy in the perfect crystal less that at its best place found at the core, each over the same cell without it, so that a positive value means attraction. The defect is defined by the atoms added and removed, and may take any shape. The main value has the Fermi level at the middle of each method's own gap, and on each side the charge that HSE06 makes stable there, among those found. The cores' own bands keep their filling.", "cell": "A periodic cell of 560 atoms, 12.3 Å long along the line, has two straight dislocations of opposite sign. Each lies 15 Å from the nearest other, and the cell was strained to cancel its mean stress, except along the line. The two cores are chemically unlike. One dislocation takes the defect.", "method": "Plane-wave PAW DFT in our DFT code, at 0 K, with no vibrations or spin–orbit coupling. Every run has a cutoff of 330 eV (the middle of its fade, and below the program's default for many elements) and Gaussian smearing of 0.01 eV. r²SCAN relaxed the structures, at its own lattice. The values in HSE06 and a dielectric-dependent r²SCAN hybrid (15.3% exact exchange, which is 1/ε∞ in r²SCAN) are single points on those. Each supercell's energy follows our DFT code's search for lower electronic states, magnetic ones included. The reference is a perfect supercell of 576 atoms with the same length along the line. Forces are under 0.02 eV/Å, at the k-point (¼, ¼, ¼). Charged cells have Kumagai and Oba's correction, with r²SCAN's static permittivity (a mean of 9.8), and the two cells are aligned by the potential at the atoms farthest from the cores. A charge counts only where our own test finds its carriers bound to the defect, and not spread through the cell or along a core. A carrier that only a hybrid's own relaxation would trap is missed.", "search": "At the core the learned potential PET-MAD made 54 relaxations, from unlike sites and from random leaps. At each charge of the main search another learned potential relaxed 32 starts. DFT relaxed 11 structures: the lowest of those and some sites picked for their strain or bonding, and at other charges its own lowest and some with a bond opened. The perfect crystal was searched likewise, with 9 in DFT.", "known_errors": "This kind of calculation missed its small check against measurements. In Si, r²SCAN binds neutral O 44% and neutral B 90% more strongly than measured, and neutral Au 53% more weakly, though measurements average over sites. A weaker check of sites, mostly against images of nitride alloys, passed with 9 of 10: in eight cases in GaN, AlN and diamond (four from one experiment) r²SCAN puts the solute on the observed side of the core, as its size alone would, and in GaN it picks the dislocation that gathers more Al, but not the one that gathers more Mg. Binding energies in other hosts, and the charge levels, are unchecked. In 15 repeats, a cell with 1.8 times the atoms changed r²SCAN's binding by 0.025 eV (3%) on average, and by up to 0.08 eV (20%) for a charged dopant in GaAs. In 5, a longer line changed it by 0.016 eV (1%) on average. In 29 random cases, two searches from different seeds, one twice as wide and neither with exchanges of atoms, gave main values within 0.05 eV in 25. For a vacancy and an interstitial in SiC they differed by 0.6 and 0.7 eV (19 and 66%). In 6 cases the energy at some charge differed by over 0.1 eV, so the other charges and the levels are less sure. On 67 bindings in 14 semiconductors, r²SCAN in VASP differed by 0.024 eV (2%) on average, and at most by 0.18 eV (43%), for Cu in InP. That leaves out five in which VASP ended in another spin state, and those in which it gave no value. In 58 tests of r²SCAN, PBEsol and RPBE on small cells, these settings gave forces within 0.5% of those at 600 eV with the default cores.", "doubts": ["Some of these results are doubtful; see the notes after them."], "charge": {"at_the_core": 0, "in_the_perfect_crystal": 0}, "binding_energy_eV": {"r²SCAN": 4.36, "HSE06": 4.36, "dielectric-dependent r²SCAN hybrid": 4.46}, "agreement": "All find attraction. They span 0.10 eV, or 2% of their mean size.", "by_charge": {"+2": {"r²SCAN at the core": "4 Si at 2.38–2.42 Å, 0.0 μB, but not stable while the clean core is neutral, so the core itself may hold these carriers", "r²SCAN in the perfect crystal": "4 Si at 2.16–2.23 Å, 0.0 μB, and metastable, as freeing carriers to a band gains 0.18 eV"}, "+1": {"r²SCAN at the core": "4 Si at 2.33–2.37 Å, 1.0 μB", "r²SCAN in the perfect crystal": "4 Si at 2.15–2.20 Å, 1.0 μB", "binding_eV": {"r²SCAN": 4.67, "HSE06": 4.73}}, "0": {"r²SCAN at the core": "4 Si at 2.25–2.35 Å, 0.0 μB", "r²SCAN in the perfect crystal": "4 Si at 2.15 Å, 0.0 μB", "binding_eV": {"r²SCAN": 4.36, "HSE06": 4.36}}, "−2": {"r²SCAN at the core": "leaves electrons in a band", "r²SCAN in the perfect crystal": "leaves electrons in a band"}}, "charge_levels": {"about": "Transitions between the charges that count, in eV above the perfect crystal's valence edge, so with no shallow, hydrogen-like ones. HSE06 has only the charges that r²SCAN makes stable in or near its gap, at the core or in the crystal. The core's are given only within the window in which the clean core stays neutral, as judged by the clean array's bands and by opening a bond to trap two carriers.", "r²SCAN": {"crystal's_gap": 1.72, "in_the_perfect_crystal": {"+1/0": 0.12}, "window": [0.34, 1.66], "at_the_core": {"+1/0": 0.43}, "binding_eV_with_the_Fermi_level_at_the_window's_ends": [4.45, 4.36]}, "HSE06": {"crystal's_gap": 2.23, "in_the_perfect_crystal": {"+1/0": 0.32}, "window": [0.34, 2.18], "at_the_core": {"+1/0": 0.68}, "binding_eV_with_the_Fermi_level_at_the_window's_ends": [4.71, 4.36]}}, "by_place": {"about": "r²SCAN's binding at each unlike place that it relaxed, with the charge 0 there and in the perfect crystal. ", "columns": ["x from the core's middle (Å)", "y", "the clean site's volume (% over the crystal's)", "nearest atoms", "binding (eV)"], "rows": [[0.0, 1.0, 32.7, "4 Si at 2.25–2.35 Å", 4.36], [-2.3, -0.7, 4.3, "4 Si at 2.11–2.27 Å", 0.97], [-7.6, -7.2, 0.0, "4 Si at 2.14–2.16 Å", 0.0, "between the dislocations"], [0.0, -5.4, -8.3, "4 Si at 2.09–2.11 Å", -2.06]]}, "structures_in_r²SCAN": {"about": "Of the main states. Atoms are given in Å from the guest, with z along the line, and at the core y normal to {001}. The crystal's nearest neighbours are 1.89 Å apart. A Löwdin charge depends on its basis, and suits only a comparison of the two places.", "clean_core": {"period_ang": 3.08, "in_6.16_ang_of_line": {"rings_of_3_4_5_or_7_atoms": {"5": 4, "7": 4}, "atoms_without_their_four_usual_neighbours": {"Si bonded to 3 C and 1 Si": 4}}, "shortest_and_longest_bonds_ang": {"Si–C": [1.8, 2.18], "Si–Si": [2.3, 2.3]}, "least_and_greatest_bond_angle_deg": [97, 129]}, "at_the_core": {"ang_from_the_core's_middle": 1.0, "side": "away from the extra half-plane (stretched)", "clean_site's_Voronoi_volume_percent_over_the_crystal's": 32.7, "clean_site's_neighbours": {"Si": 4}, "electron's_potential_energy_at_the_clean_site_over_the_far_atoms'_eV": -0.85, "nearest_atoms": "4 Si at 2.25–2.35 Å", "ang_off_its_site": 0.21, "host_atoms_that_moved_over_0.3_bonds": 0, "Lowdin_charge_e": -0.2, "moment_added_to_the_cell_muB": 0.0, "atoms": ["Si 0.00 0.00 0.00", "Si 0.00 1.49 -1.68", "Si 0.00 1.49 1.68", "Si 2.18 -0.89 0.00", "Si -2.18 -0.89 0.00", "C 0.00 0.22 -3.14", "C 0.00 0.22 3.14"]}, "in_the_perfect_crystal": {"nearest_atoms": "4 Si at 2.15 Å", "ang_off_its_site": 0.0, "host_atoms_that_moved_over_0.3_bonds": 0, "Lowdin_charge_e": -0.18, "moment_added_to_the_cell_muB": 0.0, "relaxation_volume_from_the_cell's_pressure_ang3": 15.8, "atoms": ["Si 0.00 0.00 0.00", "Si -1.02 0.72 1.75", "Si -1.02 0.72 -1.75", "Si 2.03 0.72 0.00", "Si 0.00 -2.15 0.00", "C 0.00 0.00 -3.15", "C 0.00 0.00 3.15", "C 2.74 0.00 1.58", "C 2.74 0.00 -1.58", "C 0.91 -2.58 1.58", "C 0.91 -2.58 -1.58", "C 1.83 2.58 0.00", "C -1.83 -2.58 0.00", "C -0.92 2.59 1.58", "C -2.74 0.00 1.58", "C -0.92 2.59 -1.58", "C -2.74 0.00 -1.58"]}}, "notes_on_the_results": {"doubts": ["So whatever happens over about 5 Å from a core may owe more to the cell than to a lone dislocation."]}, "run_times": ["r²SCAN relaxation of the host alone in the dipole's cell, with a search for lower electronic states, in our DFT code (560 atoms): 261 s on 16 vCPUs (AMD EPYC).", "a search of a defect's sites and shapes, with the learned potential PET-MAD, 2 runs (560 to 576 atoms): 303 to 331 s each on 16 vCPUs (AMD EPYC).", "r²SCAN relaxation of the defect in the dipole's cell, with a search for lower electronic states, in our DFT code, 11 runs (560 atoms): 256 to 809 s each on 16 vCPUs (AMD EPYC).", "relaxations with a learned potential, and not DFT, 8 runs (560 to 576 atoms): 6 to 13 s each on one shared H100.", "HSE06 single point of the defect in the dipole's cell, with a search for lower electronic states, in our DFT code (560 atoms): 31 s on one H100.", "HSE06 single point of the host alone in the dipole's cell, with a search for lower electronic states, in our DFT code (560 atoms): 32 s on one H100.", "HSE06 single point of the defect in the dipole's cell, with a search for lower electronic states, in our DFT code, 2 runs (560 atoms): 27 to 35 s each on one H200.", "r²SCAN relaxation of carriers that the clean core traps, in the dipole's cell, with a search for lower electronic states, in our DFT code, 2 runs (560 atoms): 277 to 365 s each on 16 vCPUs (AMD EPYC).", "dielectric-dependent r²SCAN hybrid single point of the defect in the dipole's cell, with a search for lower electronic states, in our DFT code (560 atoms): 43 s on one H100.", "dielectric-dependent r²SCAN hybrid single point of the host alone in the dipole's cell, with a search for lower electronic states, in our DFT code (560 atoms): 39 s on one H200.", "r²SCAN relaxation of the host alone in the perfect supercell, with a search for lower electronic states, in our DFT code (576 atoms): 245 s on 16 vCPUs (AMD EPYC).", "r²SCAN relaxation of the defect in the perfect supercell, with a search for lower electronic states, in our DFT code, 9 runs (576 atoms): 249 to 1,307 s each on 16 vCPUs (AMD EPYC).", "HSE06 single point of the defect in the perfect supercell, with a search for lower electronic states, in our DFT code, 2 runs (576 atoms): 39 to 80 s each on one H200.", "HSE06 single point of the host alone in the perfect supercell, with a search for lower electronic states, in our DFT code (576 atoms): 29 s on one H200.", "HSE06 single point of the defect in the perfect supercell, with a search for lower electronic states, in our DFT code (576 atoms): 31 s on one H100.", "dielectric-dependent r²SCAN hybrid single point of the defect in the perfect supercell, with a search for lower electronic states, in our DFT code (576 atoms): 42 s on one H100.", "dielectric-dependent r²SCAN hybrid single point of the host alone in the perfect supercell, with a search for lower electronic states, in our DFT code (576 atoms): 36 s on one H200."]}